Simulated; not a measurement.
{"formula": "Na2Co(CO3)2", "space_group": "P-1", "property": "altermagnetism and spin splitting", "method": {"name": "r²SCAN+U (U = 2.3 eV on Co)", "program": "dft", "known_error": "Its classing of a given order agreed with a second analysis for all 137 antiferromagnets in our tests, so it is as sure as the calculated order and structure."}, "notes": ["The remaining notes are on the crystal's structure and ground state.", "The crystal's structure is within 0.1 Å of space group R-3.", "In our tests on oxides, the gap in r²SCAN with a U missed measured ones by 0.5 eV on average, and was about as often too wide as too narrow.", "r²SCAN+U can choose the wrong magnetic order, or give one to a crystal that really has none.", "With a U, an order of the d orbitals can distort a crystal far more than it really does."], "values": {"is_altermagnet": false, "largest_spin_moment_within_a_sphere_μB": 2.64}, "structure": {"cell": {"a": 4.921, "b": 4.924, "c": 6.124, "alpha": 66.76, "beta": 66.67, "gamma": 60.18}, "sites": [["Na", "2i", 0.1938, 0.1939, 0.4183], ["Co", "1a", 0, 0, 0], ["C", "2i", 0.4099, 0.4112, 0.7706], ["O", "2i", 0.187, 0.3508, 0.7648], ["O", "2i", 0.3013, 0.8105, 0.2347], ["O", "2i", 0.3498, 0.6997, 0.7652]], "relaxed_in": "r²SCAN+U (U = 2.3 eV on Co)", "starting_structure": "a calculated one, made by putting other elements into a structure from the Materials Project or the Crystallography Open Database and relaxing it with the learned potential PET-OMat"}, "ground_state": {"method": "r²SCAN+U", "program": "dft", "energy_above_hull_meV_per_atom": 3, "magnetic_order": "antiferromagnetic"}, "notes_on_the_results": {"notes": ["In the calculated order, spins are opposed in 2/3 of the Co–Co pairs at 4.93 Å and in all at 6.12 Å. The real crystal's pattern can be another.", "It isn't an altermagnet, since a translation takes one spin's atoms to the other's, which makes the two spins' bands the same at every k-point. None of the orders that were searched is one.", "The remaining notes are on the crystal's structure and ground state.", "The crystal's relaxation began in space group R-3 with 11 atoms in the primitive cell, and didn't keep that symmetry."]}}